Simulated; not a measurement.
{"formula": "Ba2SrWO6", "space_group": "R-3", "property": "orbital make-up of the electronic states", "method": {"name": "r²SCAN, with Löwdin's projections of the states", "program": "our DFT code", "known_error": "In our tests on 61 crystals, our DFT code and VASP agreed within 0.05 eV on a centre and 1 point on a share nine times in ten, but another choice of orbitals often changes a share by 10 to 60% of itself, and typically moves a centre by 0.1 eV, or by 0.3 for an early metal's d and 0.7 for a metal's p."}, "notes": ["Our DFT code projects the states on free atoms' orbitals, made orthogonal by Löwdin's method, and our own script averages over energy, so counts and shares are approximate.", "A shell's centre is the mean energy of the middle 80% of its filled states, over all its element's atoms, and its marks are the means around their 10% and 90% points. Its count includes its share of the bonds, so a formally empty shell has one too.", "What a shell has below the lowest energy that is counted, as in the 2s bands of N, O and F, is left out, so its count can be short.", "Energies are from the valence-band top, and states are counted down to −12 eV, or −17 for Ba 5p. A shell may have gaps between its marks, so its centre is a mean and needn't be a level. Weight in a distant band can pull a mark far out, and the centre too.", "The shares of the highest filled and the lowest empty state are means over any states that are degenerate with them. Those within 0.3 eV can differ, since a flatter band nearby can outweigh that state.", "The rest of the states lies in shells that aren't named, such as most elements' outer s, or in no orbital, as between the atoms. Most metals' empty p shells aren't projected on, so their neighbours' counts and shares take in part of that weight.", "The empty d shells of Ba and Sr are projected on for the shares, and not for the counts.", "The d shells of Ba and Sr are wide enough to take in part of the neighbours' states, so their weight in the filled states can be too high.", "These states are calculated without spin–orbit coupling, which would split Ba 5p and W 5d.", "The remaining notes are on the crystal's structure and ground state.", "In a wide-gap oxide of Ti, V, Nb, Ta, Mo or W, the gap in r²SCAN is typically 0 to 15% below the measured edge of absorption, by our tests."], "values": {"filled_shells": {"Ba 5p": {"electrons_per_atom": 5.9, "centre_eV": -10.69, "lower_mark_eV": -10.9, "upper_mark_eV": -10.2}, "W 5d": {"electrons_per_atom": 3.0, "centre_eV": -3.65, "lower_mark_eV": -4.1, "upper_mark_eV": -3.3}, "O 2p": {"electrons_per_atom": 5.1, "centre_eV": -1.62, "lower_mark_eV": -3.8, "upper_mark_eV": -0.3}}, "shares_within_0.3_eV_of_the_valence_band_top_percent": {"O 2p": 94, "Ba 5d": 3, "Sr 4d": 1, "the rest": 2}, "shares_within_0.3_eV_of_the_conduction_band_bottom_percent": {"W 5d": 61, "O 2p": 14, "Sr 4d": 11, "Ba 5d": 11, "the rest": 3}, "shares_of_the_highest_filled_state_percent": {"O 2p": 95, "Ba 5d": 3, "the rest": 2}, "shares_of_the_lowest_empty_state_percent": {"W 5d": 62, "Sr 4d": 13, "Ba 5d": 13, "O 2p": 9, "the rest": 3}}, "structure": {"cell": {"a": 6.124, "c": 14.635}, "sites": [["Ba", "6c", 0, 0, 0.2525], ["Sr", "3a", 0, 0, 0], ["W", "3b", 0, 0, 0.5], ["O", "18f", 0.0443, 0.4613, 0.2426]], "relaxed_in": "r²SCAN", "starting_structure": "a calculated one from the Materials Project"}, "ground_state": {"method": "r²SCAN", "program": "our DFT code", "energy_above_hull_meV_per_atom": 0, "magnetic_order": "none"}, "notes_on_the_results": {"notes": ["The highest energy at which Ba 5p holds most of the states is −10.54 eV, and the next band begins 6.30 eV above that."]}, "run_times": {"this_property": ["Our DFT code, r²SCAN single point with density of states, 2 runs (10 atoms, 5×5×5 k-mesh, 11×11×11 k-mesh for the density of states): 9 to 13 s each on 16 vCPUs.", "Of these, the runs added for the analysis of the shells used 2.4 vCPU-minutes.", "Of these, the runs added for the analysis of the band edges used 3.5 vCPU-minutes."]}}